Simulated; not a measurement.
{"formula": "Y2(SeO4)3", "space_group": "R-3c", "property": "band gap", "method": {"name": "HSE06, without phonons or spin–orbit coupling, but for the values that name the coupling", "program": "dft"}, "values": {"band_gap_eV": 6.39, "gap_type": "direct", "valence_top_at": "Γ", "conduction_bottom_at": "Γ", "least_direct_gap_eV": 6.39, "band_gap_with_spin_orbit_eV": 6.39}, "structure": {"cell": {"a": 9.534, "c": 25.081}, "sites": [["Y", "12c", 0, 0, 0.1453], ["Se", "18e", 0.2834, 0, 0.25], ["O", "36f", 0.0415, 0.2068, 0.1981], ["O", "36f", 0.0302, 0.2062, 0.9046]], "relaxed_in": "r²SCAN", "starting_structure": "a guess, made by putting other elements into another crystal's structure, and relaxing or resizing it with learned potentials"}, "ground_state": {"method": "r²SCAN", "program": "dft", "energy_above_hull_meV_per_atom": 0, "band_gap_eV": 5.12, "magnetic_order": "none"}, "notes_on_the_results": {"notes": ["Spin–orbit coupling doesn't change the gap in r²SCAN on this structure, and so is taken not to change HSE06's."], "on_the_method": {"known_error": "In our tests on 19 crystals other than halides to which it gave over 6 eV, HSE06 missed the measured gap, mostly an edge of absorption, by 0.65 eV on average, and was usually too narrow."}}, "run_times": {"this_property": ["HSE06 single point (34 atoms, 2×2×2 k-mesh): 16 s on 16 vCPUs (AMD EPYC).", "r²SCAN+SOC single point with band energies (34 atoms, 16 k-points, with a search for the band edges over many further k-points): 24 s on 16 vCPUs (AMD EPYC).", "Together these used 11 vCPU-minutes.", "Of these, the runs added for a study of the band edges with spin–orbit coupling (methods run: r²SCAN+SOC) used 6.4 vCPU-minutes.", "A calculation may also rest on runs that weren't added for it."]}}